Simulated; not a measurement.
{"series": "Exchange of hydroxide, oxide or water for C₂H₅NO₂, to give M(VI) with 2 × glycinate, at a net charge of 0", "what_changes": "the element M", "about": "These values are gathered from the members' own records, and the series may have further members that aren't given here. A pair of members is compared in the methods that have both. The methods disagree on it if two put it in opposite orders, each by more than any stated margin, and it's otherwise too close to tell if one is within that margin. Signs are counted likewise. A percentage is null where the mean size is within the margin. Agreement between methods doesn't show that they're right.", "quantities": [{"quantity": "log₁₀ K of exchange, with 12 outer waters", "methods_and_checks": ["Single points in def2-TZVPD and SMD water, with any CCSD(T) in a local approximation (DLPNO) and near its basis limit, on B3LYP-D4's structures and vibrations of the lowest forms that a learned potential proposed, at 25 °C. Any CCSD(T) has ωB97M-V's outer waters. All methods share their arrangements, which scatter by about 6 kJ/mol a solute, so small differences between members may be chance. We found too few measured constants of this sort to check it. As a rough guide, this is the check of our binding constants. Against 553 binding constants that were measured, or follow from measured constants, ωB97M-V's values with 12 outer waters were 2.5 powers of ten off on average (50% of their mean size), with a mean error of +1.8.", "The local approximation can err more for a metal's oxo ions than for other species. On seven such reactions it was within 0.04 eV of canonical CCSD(T) for four, and off by 1.0, 2.2 and 2.3 powers of ten for the rest, the last being for HMnO₄'s pKa with no outer waters, which it puts at −2.0 against the canonical −4.3 (about 50% off)."], "members": [{"member": "Mo", "note": "[MoO₂(C₂H₄NO₂)(OH)(H₂O)] + C₂H₅NO₂ ⇌ [MoO₂(C₂H₄NO₂)(C₂H₅NO₂)(OH)] + H₂O.", "ωB97M-V": 1.1, "PBE0-D3(BJ)": 1.6, "r²SCAN-D4": 0.7, "CCSD(T)": 1.2}, {"member": "W", "note": "[WO₂(C₂H₄NO₂)(OH)(H₂O)] + C₂H₅NO₂ ⇌ [WO₂(C₂H₄NO₂)(C₂H₅NO₂)(OH)] + H₂O.", "ωB97M-V": -2.1, "PBE0-D3(BJ)": -1.8, "r²SCAN-D4": -2.7, "CCSD(T)": -1.8}], "agreement": {"margin": 0.5, "all methods": {"on_each_member's_sign": {"agree": 2, "disagree": 0}, "on_each_pair's_order": {"agree": 1, "disagree": 0}}, "PBE0-D3(BJ) against ωB97M-V": {"on_each_member's_sign": {"agree": 2, "disagree": 0}, "on_each_pair's_order": {"agree": 1, "disagree": 0}, "mean_difference": 0.4, "mean_absolute_difference_as_percent_of_the_mean_size": 25.0, "mean_absolute_difference_in_changes_between_members_as_percent_of_their_mean_size": 6.2}, "r²SCAN-D4 against ωB97M-V": {"on_each_member's_sign": {"agree": 2, "disagree": 0}, "on_each_pair's_order": {"agree": 1, "disagree": 0}, "mean_difference": -0.5, "mean_absolute_difference_as_percent_of_the_mean_size": 31.3, "mean_absolute_difference_in_changes_between_members_as_percent_of_their_mean_size": 6.2}, "CCSD(T) against ωB97M-V": {"on_each_member's_sign": {"agree": 2, "disagree": 0}, "on_each_pair's_order": {"agree": 1, "disagree": 0}, "mean_difference": 0.2, "mean_absolute_difference_as_percent_of_the_mean_size": 12.5, "mean_absolute_difference_in_changes_between_members_as_percent_of_their_mean_size": 6.3}}}, {"quantity": "log₁₀ K of exchange, with no outer waters", "methods_and_checks": ["Single points in def2-TZVPD and SMD water, with any CCSD(T) in a local approximation (DLPNO) and near its basis limit, on B3LYP-D4's structures and vibrations of the lowest forms that a learned potential proposed, at 25 °C. Each species' form was chosen by ωB97M-V, allowing for outer waters, and so needn't be its lowest without them, or in another method. We found too few measured constants of this sort to check it. As a rough guide, this is the check of our binding constants. Against 553 binding constants that were measured, or follow from measured constants, ωB97M-V's values with no outer waters were 9.3 powers of ten off on average (185% of their mean size), with a mean error of +9.3.", "The local approximation can err more for a metal's oxo ions than for other species. On seven such reactions it was within 0.04 eV of canonical CCSD(T) for four, and off by 1.0, 2.2 and 2.3 powers of ten for the rest, the last being for HMnO₄'s pKa with no outer waters, which it puts at −2.0 against the canonical −4.3 (about 50% off)."], "members": [{"member": "Mo", "note": "[MoO₂(C₂H₄NO₂)(OH)(H₂O)] + C₂H₅NO₂ ⇌ [MoO₂(C₂H₄NO₂)(C₂H₅NO₂)(OH)] + H₂O.", "ωB97M-V": 3.7, "PBE0-D3(BJ)": 4.1, "r²SCAN-D4": 4.6, "LC-ωPBE-D3(BJ)": 3.9, "CCSD(T)": 3.9}, {"member": "W", "note": "[WO₂(C₂H₄NO₂)(OH)(H₂O)] + C₂H₅NO₂ ⇌ [WO₂(C₂H₄NO₂)(C₂H₅NO₂)(OH)] + H₂O.", "ωB97M-V": 2.9, "PBE0-D3(BJ)": 2.7, "r²SCAN-D4": 2.7, "LC-ωPBE-D3(BJ)": 3.2, "CCSD(T)": 3.2}], "agreement": {"margin": 0.5, "all methods": {"on_each_member's_sign": {"agree": 2, "disagree": 0}, "on_each_pair's_order": {"agree": 1, "disagree": 0}}, "PBE0-D3(BJ) against ωB97M-V": {"on_each_member's_sign": {"agree": 2, "disagree": 0}, "on_each_pair's_order": {"agree": 1, "disagree": 0}, "mean_difference": 0.1, "mean_absolute_difference_as_percent_of_the_mean_size": 9.1, "mean_absolute_difference_in_changes_between_members_as_percent_of_their_mean_size": 75.0}, "r²SCAN-D4 against ωB97M-V": {"on_each_member's_sign": {"agree": 2, "disagree": 0}, "on_each_pair's_order": {"agree": 1, "disagree": 0}, "mean_difference": 0.35, "mean_absolute_difference_as_percent_of_the_mean_size": 16.7, "mean_absolute_difference_in_changes_between_members_as_percent_of_their_mean_size": 137.5}, "LC-ωPBE-D3(BJ) against ωB97M-V": {"on_each_member's_sign": {"agree": 2, "disagree": 0}, "on_each_pair's_order": {"agree": 1, "disagree": 0}, "mean_difference": 0.25, "mean_absolute_difference_as_percent_of_the_mean_size": 7.6, "mean_absolute_difference_in_changes_between_members_as_percent_of_their_mean_size": 12.5}, "CCSD(T) against ωB97M-V": {"on_each_member's_sign": {"agree": 2, "disagree": 0}, "on_each_pair's_order": {"agree": 1, "disagree": 0}, "mean_difference": 0.25, "mean_absolute_difference_as_percent_of_the_mean_size": 7.6, "mean_absolute_difference_in_changes_between_members_as_percent_of_their_mean_size": 12.5}}}, {"quantity": "the product's shortest bond from the centre to that ligand, in Å", "methods_and_checks": ["B3LYP-D4 in C-PCM water, with no outer waters. Each species' form was chosen by ωB97M-V, allowing for outer waters, and so needn't be its lowest without them, or in another method."], "members": [{"member": "Mo", "note": "In [MoO₂(C₂H₄NO₂)(C₂H₅NO₂)(OH)].", "B3LYP-D4": 2.06}, {"member": "W", "note": "In [WO₂(C₂H₄NO₂)(C₂H₅NO₂)(OH)].", "B3LYP-D4": 2.048}]}]}